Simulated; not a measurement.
{"material": "amorphous B₀.₅Ga₀.₅O₁.₀₉N₀.₂₇ on 4H-SiC", "family": "amorphous insulators on GaN and silicon carbide", "design": {"channel": "4H-SiC", "host": "Ga", "guest": "B", "share": 0.5, "nitrogen": 0.2}, "what": "one periodic stack of amorphous B₀.₅Ga₀.₅O₁.₀₉N₀.₂₇ and 4H-SiC(0001), with two interfaces", "formula": "Ga26B26C120H24N16O66Si120", "method": "Quenched from the melt with the learned potential PET-MAD, and partly relaxed in r²SCAN with the channel's inner planes held. The barriers use this stack's line-up, HSE06 edges for the channel, and dielectric-dependent PBE0 edges for the vibrating glass. The channel is two mirrored halves, whose backs are capped with hydrogen and face each other across a gap.", "check_against_measurements": {"summary": "Barriers for holes were compared with 18 photoemission values from three groups, mostly of simple oxides on GaN. A change of insulator within one group's values was 0.63 eV off, against 1.03 eV for predicting no change, but among the metal oxides alone it was hardly better than predicting no change. Barriers for electrons failed the same check (1.6 eV off, no better than no change), and oxynitrides, the interface's own dipole and the other properties are unchecked.", "properties": {"barrier for holes": {"bar": "missed, with an error in a change of 0.63 eV, where 0.5 was allowed and predicting no change gives 1.03", "least_change_taken_as_resolved": "0.65 eV"}}, "failed": {"barrier for electrons": "an error in a change of 1.63 eV, against a bar of 0.50 and 1.60 for predicting no change"}}, "known_limit": "Against 12 measured cases on GaN and SiC, ten of this method's conduction edges were within about 0.8 eV, as often high as low. MgO's was about 3 eV too low, and that of an oxide of Al and Ti 1.5 eV too high. So a change in the barrier for electrons between insulators was no better than predicting none.", "caveats": ["By our own rule, a cell is partly crystallised if its cations' strongest Bragg peak is over half a perfect crystal's. Glassy ones have 0.15 to 0.4 of it, and some lie between.", "The hybrid's gaps of these glasses can miss those of real films by about 2 eV either way. Silica's is 9.9 eV against a measured 8.9 (Afanas'ev and Stesmans, 2000), and MgO's barriers on GaN are 2.3 eV for holes and 0.1 for electrons, against a measured 1.2 and 2.8 (Supardan and colleagues, 2019)."], "quench_ps": 14.4, "partly_crystallised": false, "strongest_bragg_peak_of_the_cations": 0.149, "barriers_ev": {"electrons": 0.182, "holes": 2.268}, "r2scan_gap_at_one_k_point_ev": 2.297, "largest_force_left_ev_angstrom": 0.183, "structure_from_learned_potential": {"lattice_angstrom": [[9.228, 5.328, 0.0], [-9.228, 5.328, 0.0], [0.0, 0.0, 46.665]], "sites_fractional": [["Si", 0.9897, 0.495, 0.5871], ["Si", 0.1708, 0.8337, 0.5857], ["Si", 0.0035, 0.0016, 0.5863], ["Si", 0.1603, 0.3301, 0.5871], ["Si", 0.3259, 0.6611, 0.5876], ["Si", 0.3264, 0.1657, 0.5862], ["Si", 0.4965, 0.4978, 0.5877], ["Si", 0.6661, 0.8353, 0.5877], ["Si", 0.4947, 0.0004, 0.5865], ["Si", 0.6678, 0.3363, 0.5887], ["Si", 0.8301, 0.6673, 0.5878], ["Si", 0.827, 0.1587, 0.5872], ["C", 0.1616, 0.6623, 0.5739], ["C", 0.331, 0.0012, 0.5726], ["C", 0.1643, 0.1681, 0.5723], ["C", 0.3297, 0.4983, 0.5739], ["C", 0.4949, 0.8315, 0.5748], ["C", 0.4982, 0.331, 0.5748], ["C", 0.6633, 0.6667, 0.5742], ["C", 0.8341, 0.9977, 0.5732], ["C", 0.6632, 0.1661, 0.5745], ["C", 0.8291, 0.5007, 0.5732], ["C", 0.0014, 0.8323, 0.5744], ["C", 0.9931, 0.3292, 0.5743], ["Si", 0.1656, 0.6655, 0.5332], ["Si", 0.333, 0.0004, 0.5327], ["Si", 0.1662, 0.1673, 0.5327], ["Si", 0.333, 0.5, 0.5335], ["Si", 0.499, 0.8325, 0.5337], ["Si", 0.5001, 0.3331, 0.5338], ["Si", 0.666, 0.6667, 0.5337], ["Si", 0.8337, 0.9996, 0.5332], ["Si", 0.6661, 0.1669, 0.5337], ["Si", 0.8323, 0.5001, 0.5333], ["Si", 0.0001, 0.8328, 0.5334], ["Si", 0.9985, 0.3323, 0.5336], ["C", 0.1667, 0.5, 0.5199], ["C", 0.3333, 0.8333, 0.5199], ["C", 0.1667, 1.0, 0.5199], ["C", 0.3333, 0.3333, 0.5199], ["C", 0.5, 0.6667, 0.5199], ["C", 0.5, 0.1667, 0.5199], ["C", 0.6667, 0.5, 0.5199], ["C", 0.8333, 0.8333, 0.5199], ["C", 0.6667, 1.0, 0.5199], ["C", 0.8333, 0.3333, 0.5199], ["C", 0.0, 0.6667, 0.5199], ["C", 0.0, 0.1667, 0.5199], ["Si", 0.1667, 0.5, 0.4793], ["Si", 0.3333, 0.8333, 0.4793], ["Si", 0.1667, 1.0, 0.4793], ["Si", 0.3333, 0.3333, 0.4793], ["Si", 0.5, 0.6667, 0.4793], ["Si", 0.5, 0.1667, 0.4793], ["Si", 0.6667, 0.5, 0.4793], ["Si", 0.8333, 0.8333, 0.4793], ["Si", 0.6667, 1.0, 0.4793], ["Si", 0.8333, 0.3333, 0.4793], ["Si", 0.0, 0.6667, 0.4793], ["Si", 0.0, 0.1667, 0.4793], ["C", 0.1667, 0.6667, 0.4658], ["C", 0.3333, 0.0, 0.4658], ["C", 0.1667, 0.1667, 0.4658], ["C", 0.3333, 0.5, 0.4658], ["C", 0.5, 0.8333, 0.4658], ["C", 0.5, 0.3333, 0.4658], ["C", 0.6667, 0.6667, 0.4658], ["C", 0.8333, 0.0, 0.4658], ["C", 0.6667, 0.1667, 0.4658], ["C", 0.8333, 0.5, 0.4658], ["C", 0.0, 0.8333, 0.4658], ["C", 0.0, 0.3333, 0.4658], ["Si", 0.1667, 0.6667, 0.4254], ["Si", 0.3333, 0.0, 0.4254], ["Si", 0.1667, 0.1667, 0.4254], ["Si", 0.3333, 0.5, 0.4254], ["Si", 0.5, 0.8333, 0.4254], ["Si", 0.5, 0.3333, 0.4254], ["Si", 0.6667, 0.6667, 0.4254], ["Si", 0.8333, 0.0, 0.4254], ["Si", 0.6667, 0.1667, 0.4254], ["Si", 0.8333, 0.5, 0.4254], ["Si", 0.0, 0.8333, 0.4254], ["Si", 0.0, 0.3333, 0.4254], ["C", 1.0, 0.5, 0.412], ["C", 0.1667, 0.8333, 0.412], ["C", 0.0, 0.0, 0.412], ["C", 0.1667, 0.3333, 0.412], ["C", 0.3333, 0.6667, 0.412], ["C", 0.3333, 0.1667, 0.412], ["C", 0.5, 0.5, 0.412], ["C", 0.6667, 0.8333, 0.412], ["C", 0.5, 1.0, 0.412], ["C", 0.6667, 0.3333, 0.412], ["C", 0.8333, 0.6667, 0.412], ["C", 0.8333, 0.1667, 0.412], ["Si", 1.0, 0.5, 0.3714], ["Si", 0.1667, 0.8333, 0.3714], ["Si", 0.0, 0.0, 0.3714], ["Si", 0.1667, 0.3333, 0.3714], ["Si", 0.3333, 0.6667, 0.3714], ["Si", 0.3333, 0.1667, 0.3714], ["Si", 0.5, 0.5, 0.3714], ["Si", 0.6667, 0.8333, 0.3714], ["Si", 0.5, 1.0, 0.3714], ["Si", 0.6667, 0.3333, 0.3714], ["Si", 0.8333, 0.6667, 0.3714], ["Si", 0.8333, 0.1667, 0.3714], ["C", 0.1667, 0.6667, 0.3579], ["C", 0.3333, 0.0, 0.3579], ["C", 0.1667, 0.1667, 0.3579], ["C", 0.3333, 0.5, 0.3579], ["C", 0.5, 0.8333, 0.3579], ["C", 0.5, 0.3333, 0.3579], ["C", 0.6667, 0.6667, 0.3579], ["C", 0.8333, 0.0, 0.3579], ["C", 0.6667, 0.1667, 0.3579], ["C", 0.8333, 0.5, 0.3579], ["C", 0.0, 0.8333, 0.3579], ["C", 0.0, 0.3333, 0.3579], ["H", 0.1667, 0.6667, 0.335], ["H", 0.3333, 0.0, 0.335], ["H", 0.1667, 0.1667, 0.335], ["H", 0.3333, 0.5, 0.335], ["H", 0.5, 0.8333, 0.335], ["H", 0.5, 0.3333, 0.335], ["H", 0.6667, 0.6667, 0.335], ["H", 0.8333, 0.0, 0.335], ["H", 0.6667, 0.1667, 0.335], ["H", 0.8333, 0.5, 0.335], ["H", 0.0, 0.8333, 0.335], ["H", 0.0, 0.3333, 0.335], ["Si", 0.0038, 0.5052, 0.9996], ["Si", 0.1716, 0.8417, 0.0006], ["Si", 0.9931, 0.9936, 0.0012], ["Si", 0.172, 0.3322, 0.9999], ["Si", 0.3326, 0.6608, 0.9997], ["Si", 0.3292, 0.1649, 0.0007], ["Si", 0.5012, 0.5027, 0.0007], ["Si", 0.6671, 0.8372, 0.0003], ["Si", 0.5035, 0.0085, 0.9985], ["Si", 0.6687, 0.3379, 0.0002], ["Si", 0.8387, 0.6723, 0.9994], ["Si", 0.8378, 0.1681, 0.9994], ["C", 0.1706, 0.6717, 0.0126], ["C", 0.3373, 0.0044, 0.0142], ["C", 0.1621, 0.1626, 0.0134], ["C", 0.3344, 0.4993, 0.0153], ["C", 0.4979, 0.8347, 0.0114], ["C", 0.4979, 0.3336, 0.0132], ["C", 0.6694, 0.6694, 0.0126], ["C", 0.832, 0.0012, 0.0153], ["C", 0.6714, 0.1709, 0.013], ["C", 0.8359, 0.5045, 0.0128], ["C", 0.0026, 0.8338, 0.0143], ["C", 0.0045, 0.337, 0.0121], ["Si", 0.1676, 0.6676, 0.0536], ["Si", 0.3343, 0.0009, 0.0542], ["Si", 0.1657, 0.166, 0.054], ["Si", 0.3333, 0.4997, 0.0546], ["Si", 0.4995, 0.8338, 0.0532], ["Si", 0.4991, 0.3331, 0.0539], ["Si", 0.6673, 0.6673, 0.0537], ["Si", 0.833, 0.0004, 0.0546], ["Si", 0.6675, 0.1671, 0.0535], ["Si", 0.8339, 0.5009, 0.0536], ["Si", 0.0003, 0.8333, 0.0543], ["Si", 0.0008, 0.3339, 0.0533], ["C", 0.1667, 0.5, 0.0673], ["C", 0.3333, 0.8333, 0.0673], ["C", 0.1667, 1.0, 0.0673], ["C", 0.3333, 0.3333, 0.0673], ["C", 0.5, 0.6667, 0.0673], ["C", 0.5, 0.1667, 0.0673], ["C", 0.6667, 0.5, 0.0673], ["C", 0.8333, 0.8333, 0.0673], ["C", 0.6667, 1.0, 0.0673], ["C", 0.8333, 0.3333, 0.0673], ["C", 0.0, 0.6667, 0.0673], ["C", 0.0, 0.1667, 0.0673], ["Si", 0.1667, 0.5, 0.1079], ["Si", 0.3333, 0.8333, 0.1079], ["Si", 0.1667, 1.0, 0.1079], ["Si", 0.3333, 0.3333, 0.1079], ["Si", 0.5, 0.6667, 0.1079], ["Si", 0.5, 0.1667, 0.1079], ["Si", 0.6667, 0.5, 0.1079], ["Si", 0.8333, 0.8333, 0.1079], ["Si", 0.6667, 1.0, 0.1079], ["Si", 0.8333, 0.3333, 0.1079], ["Si", 0.0, 0.6667, 0.1079], ["Si", 0.0, 0.1667, 0.1079], ["C", 0.1667, 0.6667, 0.1214], ["C", 0.3333, 0.0, 0.1214], ["C", 0.1667, 0.1667, 0.1214], ["C", 0.3333, 0.5, 0.1214], ["C", 0.5, 0.8333, 0.1214], ["C", 0.5, 0.3333, 0.1214], ["C", 0.6667, 0.6667, 0.1214], ["C", 0.8333, 0.0, 0.1214], ["C", 0.6667, 0.1667, 0.1214], ["C", 0.8333, 0.5, 0.1214], ["C", 0.0, 0.8333, 0.1214], ["C", 0.0, 0.3333, 0.1214], ["Si", 0.1667, 0.6667, 0.1619], ["Si", 0.3333, 0.0, 0.1619], ["Si", 0.1667, 0.1667, 0.1619], ["Si", 0.3333, 0.5, 0.1619], ["Si", 0.5, 0.8333, 0.1619], ["Si", 0.5, 0.3333, 0.1619], ["Si", 0.6667, 0.6667, 0.1619], ["Si", 0.8333, 0.0, 0.1619], ["Si", 0.6667, 0.1667, 0.1619], ["Si", 0.8333, 0.5, 0.1619], ["Si", 0.0, 0.8333, 0.1619], ["Si", 0.0, 0.3333, 0.1619], ["C", 1.0, 0.5, 0.1752], ["C", 0.1667, 0.8333, 0.1752], ["C", 0.0, 0.0, 0.1752], ["C", 0.1667, 0.3333, 0.1752], ["C", 0.3333, 0.6667, 0.1752], ["C", 0.3333, 0.1667, 0.1752], ["C", 0.5, 0.5, 0.1752], ["C", 0.6667, 0.8333, 0.1752], ["C", 0.5, 1.0, 0.1752], ["C", 0.6667, 0.3333, 0.1752], ["C", 0.8333, 0.6667, 0.1752], ["C", 0.8333, 0.1667, 0.1752], ["Si", 1.0, 0.5, 0.2158], ["Si", 0.1667, 0.8333, 0.2158], ["Si", 0.0, 0.0, 0.2158], ["Si", 0.1667, 0.3333, 0.2158], ["Si", 0.3333, 0.6667, 0.2158], ["Si", 0.3333, 0.1667, 0.2158], ["Si", 0.5, 0.5, 0.2158], ["Si", 0.6667, 0.8333, 0.2158], ["Si", 0.5, 1.0, 0.2158], ["Si", 0.6667, 0.3333, 0.2158], ["Si", 0.8333, 0.6667, 0.2158], ["Si", 0.8333, 0.1667, 0.2158], ["C", 0.1667, 0.6667, 0.2293], ["C", 0.3333, 0.0, 0.2293], ["C", 0.1667, 0.1667, 0.2293], ["C", 0.3333, 0.5, 0.2293], ["C", 0.5, 0.8333, 0.2293], ["C", 0.5, 0.3333, 0.2293], ["C", 0.6667, 0.6667, 0.2293], ["C", 0.8333, 0.0, 0.2293], ["C", 0.6667, 0.1667, 0.2293], ["C", 0.8333, 0.5, 0.2293], ["C", 0.0, 0.8333, 0.2293], ["C", 0.0, 0.3333, 0.2293], ["H", 0.1667, 0.6667, 0.2523], ["H", 0.3333, 0.0, 0.2523], ["H", 0.1667, 0.1667, 0.2523], ["H", 0.3333, 0.5, 0.2523], ["H", 0.5, 0.8333, 0.2523], ["H", 0.5, 0.3333, 0.2523], ["H", 0.6667, 0.6667, 0.2523], ["H", 0.8333, 0.0, 0.2523], ["H", 0.6667, 0.1667, 0.2523], ["H", 0.8333, 0.5, 0.2523], ["H", 0.0, 0.8333, 0.2523], ["H", 0.0, 0.3333, 0.2523], ["O", 0.5373, 0.2528, 0.9092], ["B", 0.2076, 0.4936, 0.6949], ["O", 0.0871, 0.773, 0.8795], ["O", 0.1684, 0.4339, 0.7214], ["O", 0.647, 0.5331, 0.7875], ["N", 0.9521, 0.9644, 0.9646], ["Ga", 0.6122, 0.179, 0.8443], ["B", 0.909, 0.8257, 0.9498], ["Ga", 0.7075, 0.6395, 0.7066], ["O", 0.9397, 0.0909, 0.7124], ["B", 0.5926, 0.1771, 0.7896], ["B", 0.3177, 0.1953, 0.7526], ["Ga", 0.2837, 0.964, 0.7944], ["O", 0.684, 0.0352, 0.728], ["O", 0.4317, 0.741, 0.7277], ["Ga", 0.9034, 0.7401, 0.8879], ["B", 0.2298, 0.2216, 0.9486], ["Ga", 0.367, 0.1094, 0.8915], ["O", 0.3011, 0.3539, 0.8331], ["Ga", 0.3193, 0.4821, 0.6378], ["B", 0.5307, 0.6992, 0.7251], ["B", 0.8331, 0.4411, 0.6383], ["B", 0.9076, 0.5956, 0.6839], ["O", 0.3568, 0.2983, 0.7744], ["N", 0.0391, 0.7226, 0.6727], ["Ga", 0.5148, 0.0346, 0.7393], ["B", 0.3421, 0.4918, 0.9618], ["O", 0.2958, 0.6388, 0.6237], ["O", 0.5454, 0.3199, 0.8419], ["O", 0.1914, 0.8395, 0.8255], ["O", 0.6914, 0.8689, 0.9653], ["O", 0.8622, 0.1097, 0.846], ["O", 0.6615, 0.3478, 0.9659], ["N", 0.2573, 0.6983, 0.8857], ["Ga", 0.7455, 0.3638, 0.8963], ["O", 0.1788, 0.5919, 0.6831], ["O", 0.6888, 0.1836, 0.8087], ["B", 0.1697, 0.9405, 0.7347], ["O", 0.465, 0.2946, 0.6801], ["Ga", 0.5182, 0.7149, 0.8221], ["O", 0.2899, 0.985, 0.9222], ["O", 0.65, 0.8938, 0.8319], ["O", 0.915, 0.8386, 0.9207], ["O", 0.4535, 0.1375, 0.8013], ["B", 0.304, 0.6227, 0.8684], ["B", 0.7265, 0.0007, 0.6371], ["O", 0.6126, 0.1976, 0.7611], ["Ga", 0.2162, 0.7808, 0.6932], ["B", 0.7649, 0.6592, 0.7964], ["O", 0.9334, 0.0198, 0.7583], ["Ga", 0.8585, 0.1583, 0.7426], ["O", 0.29, 0.4503, 0.6786], ["B", 0.0977, 0.4483, 0.7461], ["O", 0.1914, 0.0668, 0.812], ["O", 0.0181, 0.5218, 0.9654], ["Ga", 0.4884, 0.4998, 0.7677], ["O", 0.1605, 0.3294, 0.6219], ["O", 0.0349, 0.0132, 0.6211], ["O", 0.1786, 0.8719, 0.9657], ["O", 0.6236, 0.5752, 0.6712], ["N", 0.3457, 0.2296, 0.7236], ["Ga", 0.5147, 0.1979, 0.9474], ["Ga", 0.3932, 0.397, 0.7034], ["O", 0.472, 0.9927, 0.6218], ["O", 0.9428, 0.9022, 0.8651], ["O", 0.1762, 0.1777, 0.9228], ["N", 0.4887, 0.4946, 0.6244], ["O", 0.8102, 0.6643, 0.8237], ["B", 0.984, 0.5209, 0.9372], ["O", 0.8281, 0.6776, 0.6225], ["N", 0.9189, 0.1517, 0.896], ["O", 0.2103, 0.0979, 0.8724], ["B", 0.4257, 0.1921, 0.7031], ["Ga", 0.1094, 0.9521, 0.8441], ["O", 0.465, 0.0925, 0.7062], ["Ga", 0.7546, 0.9606, 0.6951], ["O", 0.3237, 0.6111, 0.9653], ["B", 0.1669, 0.0756, 0.6354], ["O", 0.0608, 0.6484, 0.9222], ["B", 0.2556, 0.9934, 0.9493], ["N", 0.2196, 0.3421, 0.9632], ["B", 0.7922, 0.9951, 0.8287], ["B", 0.8423, 0.1655, 0.8717], ["O", 0.4531, 0.644, 0.7851], ["B", 0.1343, 0.6997, 0.8973], ["Ga", 0.3666, 0.243, 0.8171], ["O", 0.2096, 0.838, 0.6217], ["O", 0.1691, 0.0549, 0.6637], ["Ga", 0.7151, 0.728, 0.6441], ["N", 0.9706, 0.4952, 0.6238], ["O", 0.3002, 0.1487, 0.6212], ["O", 0.5009, 0.0327, 0.9641], ["O", 0.3471, 0.8713, 0.6642], ["N", 0.7525, 0.2318, 0.8714], ["N", 0.6781, 0.8579, 0.6242], ["N", 0.5135, 0.5521, 0.7284], ["B", 0.3496, 0.9088, 0.6369], ["O", 0.9684, 0.336, 0.7544], ["O", 0.3587, 0.6978, 0.8413], ["Ga", 0.3038, 0.836, 0.8557], ["O", 0.3072, 0.4979, 0.8721], ["Ga", 0.3448, 0.7114, 0.7637], ["O", 0.5226, 0.5697, 0.845], ["O", 0.6743, 0.7925, 0.7182], ["O", 0.2434, 0.0412, 0.7583], ["O", 0.2264, 0.8548, 0.7282], ["Ga", 0.5688, 0.4028, 0.6475], ["Ga", 0.8977, 0.233, 0.9291], ["N", 0.0525, 0.941, 0.7209], ["N", 0.6905, 0.3599, 0.6255], ["Ga", 0.1196, 0.648, 0.6429], ["O", 0.8559, 0.6955, 0.964], ["O", 0.8301, 0.78, 0.778], ["O", 0.3971, 0.8998, 0.7718], ["O", 0.7004, 0.0183, 0.6648], ["O", 0.8327, 0.4722, 0.6677], ["N", 0.8493, 0.1357, 0.9635], ["O", 0.8538, 0.6045, 0.7101], ["O", 0.1597, 0.5692, 0.7622], ["O", 0.8329, 0.8459, 0.6756], ["O", 0.4313, 0.0311, 0.862], ["Ga", 0.6691, 0.5157, 0.8453], ["B", 0.8295, 0.9908, 0.9623], ["Ga", 0.0233, 0.8946, 0.6804], ["Ga", 0.041, 0.0739, 0.8935], ["N", 0.3102, 0.1484, 0.9622], ["B", 0.8773, 0.9234, 0.7822], ["B", 0.3734, 0.4648, 0.8504], ["O", 0.8025, 0.1287, 0.6216], ["O", 0.7626, 0.5454, 0.8807], ["B", 0.9808, 0.013, 0.7303], ["N", 0.8782, 0.3931, 0.924], ["O", 0.4806, 0.511, 0.9653], ["O", 0.8725, 0.9887, 0.806]]}, "structure_after_r2scan": {"lattice_angstrom": [[9.228, 5.328, 0.0], [-9.228, 5.328, 0.0], [0.0, 0.0, 46.665]], "sites_fractional": [["Si", 0.9901, 0.4948, 0.587], ["Si", 0.1714, 0.8343, 0.5855], ["Si", 0.0047, 0.0019, 0.5865], ["Si", 0.1606, 0.33, 0.587], ["Si", 0.3264, 0.6617, 0.5875], ["Si", 0.3273, 0.1657, 0.5861], ["Si", 0.4971, 0.4979, 0.5877], ["Si", 0.6673, 0.8361, 0.5878], ["Si", 0.4958, 0.0005, 0.5864], ["Si", 0.6683, 0.3361, 0.5886], ["Si", 0.8312, 0.668, 0.5877], ["Si", 0.828, 0.1592, 0.5869], ["C", 0.1621, 0.6629, 0.5739], ["C", 0.332, 0.0016, 0.5727], ["C", 0.165, 0.1682, 0.5724], ["C", 0.3302, 0.4987, 0.5739], ["C", 0.4959, 0.8317, 0.5748], ["C", 0.4987, 0.3311, 0.5748], ["C", 0.6639, 0.6669, 0.5742], ["C", 0.8353, 0.9982, 0.5732], ["C", 0.664, 0.1664, 0.5744], ["C", 0.8297, 0.5009, 0.5732], ["C", 0.0021, 0.8327, 0.5743], ["C", 0.994, 0.3296, 0.5742], ["Si", 0.1655, 0.6656, 0.5332], ["Si", 0.3331, 0.0005, 0.5327], ["Si", 0.1663, 0.1672, 0.5327], ["Si", 0.3331, 0.5, 0.5335], ["Si", 0.4992, 0.8324, 0.5337], ["Si", 0.5002, 0.3329, 0.5338], ["Si", 0.666, 0.6667, 0.5337], ["Si", 0.8341, 0.9997, 0.5332], ["Si", 0.6661, 0.167, 0.5336], ["Si", 0.8323, 0.5, 0.5333], ["Si", 0.0003, 0.8329, 0.5334], ["Si", 0.9986, 0.3322, 0.5335], ["C", 0.1667, 0.5, 0.5199], ["C", 0.3333, 0.8333, 0.5199], ["C", 0.1667, 1.0, 0.5199], ["C", 0.3333, 0.3333, 0.5199], ["C", 0.5, 0.6667, 0.5199], ["C", 0.5, 0.1667, 0.5199], ["C", 0.6667, 0.5, 0.5199], ["C", 0.8333, 0.8333, 0.5199], ["C", 0.6667, 1.0, 0.5199], ["C", 0.8333, 0.3333, 0.5199], ["C", 0.0, 0.6667, 0.5199], ["C", 0.0, 0.1667, 0.5199], ["Si", 0.1667, 0.5, 0.4793], ["Si", 0.3333, 0.8333, 0.4793], ["Si", 0.1667, 1.0, 0.4793], ["Si", 0.3333, 0.3333, 0.4793], ["Si", 0.5, 0.6667, 0.4793], ["Si", 0.5, 0.1667, 0.4793], ["Si", 0.6667, 0.5, 0.4793], ["Si", 0.8333, 0.8333, 0.4793], ["Si", 0.6667, 1.0, 0.4793], ["Si", 0.8333, 0.3333, 0.4793], ["Si", 0.0, 0.6667, 0.4793], ["Si", 0.0, 0.1667, 0.4793], ["C", 0.1667, 0.6667, 0.4658], ["C", 0.3333, 0.0, 0.4658], ["C", 0.1667, 0.1667, 0.4658], ["C", 0.3333, 0.5, 0.4658], ["C", 0.5, 0.8333, 0.4658], ["C", 0.5, 0.3333, 0.4658], ["C", 0.6667, 0.6667, 0.4658], ["C", 0.8333, 0.0, 0.4658], ["C", 0.6667, 0.1667, 0.4658], ["C", 0.8333, 0.5, 0.4658], ["C", 0.0, 0.8333, 0.4658], ["C", 0.0, 0.3333, 0.4658], ["Si", 0.1667, 0.6667, 0.4254], ["Si", 0.3333, 0.0, 0.4254], ["Si", 0.1667, 0.1667, 0.4254], ["Si", 0.3333, 0.5, 0.4254], ["Si", 0.5, 0.8333, 0.4254], ["Si", 0.5, 0.3333, 0.4254], ["Si", 0.6667, 0.6667, 0.4254], ["Si", 0.8333, 0.0, 0.4254], ["Si", 0.6667, 0.1667, 0.4254], ["Si", 0.8333, 0.5, 0.4254], ["Si", 0.0, 0.8333, 0.4254], ["Si", 0.0, 0.3333, 0.4254], ["C", 1.0, 0.5, 0.412], ["C", 0.1667, 0.8333, 0.412], ["C", 0.0, 0.0, 0.412], ["C", 0.1667, 0.3333, 0.412], ["C", 0.3333, 0.6667, 0.412], ["C", 0.3333, 0.1667, 0.412], ["C", 0.5, 0.5, 0.412], ["C", 0.6667, 0.8333, 0.412], ["C", 0.5, 1.0, 0.412], ["C", 0.6667, 0.3333, 0.412], ["C", 0.8333, 0.6667, 0.412], ["C", 0.8333, 0.1667, 0.412], ["Si", 1.0, 0.5, 0.3714], ["Si", 0.1667, 0.8333, 0.3714], ["Si", 0.0, 0.0, 0.3714], ["Si", 0.1667, 0.3333, 0.3714], ["Si", 0.3333, 0.6667, 0.3714], ["Si", 0.3333, 0.1667, 0.3714], ["Si", 0.5, 0.5, 0.3714], ["Si", 0.6667, 0.8333, 0.3714], ["Si", 0.5, 1.0, 0.3714], ["Si", 0.6667, 0.3333, 0.3714], ["Si", 0.8333, 0.6667, 0.3714], ["Si", 0.8333, 0.1667, 0.3714], ["C", 0.1667, 0.6667, 0.3579], ["C", 0.3333, 0.0, 0.3579], ["C", 0.1667, 0.1667, 0.3579], ["C", 0.3333, 0.5, 0.3579], ["C", 0.5, 0.8333, 0.3579], ["C", 0.5, 0.3333, 0.3579], ["C", 0.6667, 0.6667, 0.3579], ["C", 0.8333, 0.0, 0.3579], ["C", 0.6667, 0.1667, 0.3579], ["C", 0.8333, 0.5, 0.3579], ["C", 0.0, 0.8333, 0.3579], ["C", 0.0, 0.3333, 0.3579], ["H", 0.1667, 0.6667, 0.335], ["H", 0.3333, 0.0, 0.335], ["H", 0.1667, 0.1667, 0.335], ["H", 0.3333, 0.5, 0.335], ["H", 0.5, 0.8333, 0.335], ["H", 0.5, 0.3333, 0.335], ["H", 0.6667, 0.6667, 0.335], ["H", 0.8333, 0.0, 0.335], ["H", 0.6667, 0.1667, 0.335], ["H", 0.8333, 0.5, 0.335], ["H", 0.0, 0.8333, 0.335], ["H", 0.0, 0.3333, 0.335], ["Si", 0.0022, 0.5009, 0.0005], ["Si", 0.1714, 0.8402, 0.0009], ["Si", 0.9943, 0.9929, 0.0011], ["Si", 0.1722, 0.3312, 1.0], ["Si", 0.3323, 0.6595, 0.9997], ["Si", 0.3314, 0.1641, 0.0008], ["Si", 0.5024, 0.5023, 0.0006], ["Si", 0.6671, 0.8355, 0.0002], ["Si", 0.5036, 0.0063, 0.9988], ["Si", 0.6702, 0.3368, 0.9999], ["Si", 0.8393, 0.6706, 0.9995], ["Si", 0.838, 0.1663, 0.9996], ["C", 0.1698, 0.6698, 0.0123], ["C", 0.3375, 0.0026, 0.0143], ["C", 0.1636, 0.1619, 0.0132], ["C", 0.3351, 0.4985, 0.0153], ["C", 0.4981, 0.8331, 0.0115], ["C", 0.4999, 0.3335, 0.0129], ["C", 0.6703, 0.6685, 0.0125], ["C", 0.8325, 0.9994, 0.0153], ["C", 0.6716, 0.1697, 0.013], ["C", 0.8358, 0.5029, 0.0131], ["C", 0.0027, 0.8328, 0.0144], ["C", 0.0046, 0.3345, 0.0127], ["Si", 0.1676, 0.6675, 0.0536], ["Si", 0.3343, 0.0006, 0.0542], ["Si", 0.1656, 0.1656, 0.054], ["Si", 0.3333, 0.4995, 0.0546], ["Si", 0.4994, 0.8334, 0.0532], ["Si", 0.4995, 0.333, 0.0538], ["Si", 0.6674, 0.667, 0.0536], ["Si", 0.833, 0.0, 0.0546], ["Si", 0.6677, 0.167, 0.0535], ["Si", 0.8335, 0.5006, 0.0537], ["Si", 0.0002, 0.8331, 0.0543], ["Si", 0.0008, 0.3331, 0.0536], ["C", 0.1667, 0.5, 0.0673], ["C", 0.3333, 0.8333, 0.0673], ["C", 0.1667, 1.0, 0.0673], ["C", 0.3333, 0.3333, 0.0673], ["C", 0.5, 0.6667, 0.0673], ["C", 0.5, 0.1667, 0.0673], ["C", 0.6667, 0.5, 0.0673], ["C", 0.8333, 0.8333, 0.0673], ["C", 0.6667, 1.0, 0.0673], ["C", 0.8333, 0.3333, 0.0673], ["C", 0.0, 0.6667, 0.0673], ["C", 0.0, 0.1667, 0.0673], ["Si", 0.1667, 0.5, 0.1079], ["Si", 0.3333, 0.8333, 0.1079], ["Si", 0.1667, 1.0, 0.1079], ["Si", 0.3333, 0.3333, 0.1079], ["Si", 0.5, 0.6667, 0.1079], ["Si", 0.5, 0.1667, 0.1079], ["Si", 0.6667, 0.5, 0.1079], ["Si", 0.8333, 0.8333, 0.1079], ["Si", 0.6667, 1.0, 0.1079], ["Si", 0.8333, 0.3333, 0.1079], ["Si", 0.0, 0.6667, 0.1079], ["Si", 0.0, 0.1667, 0.1079], ["C", 0.1667, 0.6667, 0.1214], ["C", 0.3333, 0.0, 0.1214], ["C", 0.1667, 0.1667, 0.1214], ["C", 0.3333, 0.5, 0.1214], ["C", 0.5, 0.8333, 0.1214], ["C", 0.5, 0.3333, 0.1214], ["C", 0.6667, 0.6667, 0.1214], ["C", 0.8333, 0.0, 0.1214], ["C", 0.6667, 0.1667, 0.1214], ["C", 0.8333, 0.5, 0.1214], ["C", 0.0, 0.8333, 0.1214], ["C", 0.0, 0.3333, 0.1214], ["Si", 0.1667, 0.6667, 0.1619], ["Si", 0.3333, 0.0, 0.1619], ["Si", 0.1667, 0.1667, 0.1619], ["Si", 0.3333, 0.5, 0.1619], ["Si", 0.5, 0.8333, 0.1619], ["Si", 0.5, 0.3333, 0.1619], ["Si", 0.6667, 0.6667, 0.1619], ["Si", 0.8333, 0.0, 0.1619], ["Si", 0.6667, 0.1667, 0.1619], ["Si", 0.8333, 0.5, 0.1619], ["Si", 0.0, 0.8333, 0.1619], ["Si", 0.0, 0.3333, 0.1619], ["C", 1.0, 0.5, 0.1752], ["C", 0.1667, 0.8333, 0.1752], ["C", 0.0, 0.0, 0.1752], ["C", 0.1667, 0.3333, 0.1752], ["C", 0.3333, 0.6667, 0.1752], ["C", 0.3333, 0.1667, 0.1752], ["C", 0.5, 0.5, 0.1752], ["C", 0.6667, 0.8333, 0.1752], ["C", 0.5, 1.0, 0.1752], ["C", 0.6667, 0.3333, 0.1752], ["C", 0.8333, 0.6667, 0.1752], ["C", 0.8333, 0.1667, 0.1752], ["Si", 1.0, 0.5, 0.2158], ["Si", 0.1667, 0.8333, 0.2158], ["Si", 0.0, 0.0, 0.2158], ["Si", 0.1667, 0.3333, 0.2158], ["Si", 0.3333, 0.6667, 0.2158], ["Si", 0.3333, 0.1667, 0.2158], ["Si", 0.5, 0.5, 0.2158], ["Si", 0.6667, 0.8333, 0.2158], ["Si", 0.5, 1.0, 0.2158], ["Si", 0.6667, 0.3333, 0.2158], ["Si", 0.8333, 0.6667, 0.2158], ["Si", 0.8333, 0.1667, 0.2158], ["C", 0.1667, 0.6667, 0.2293], ["C", 0.3333, 0.0, 0.2293], ["C", 0.1667, 0.1667, 0.2293], ["C", 0.3333, 0.5, 0.2293], ["C", 0.5, 0.8333, 0.2293], ["C", 0.5, 0.3333, 0.2293], ["C", 0.6667, 0.6667, 0.2293], ["C", 0.8333, 0.0, 0.2293], ["C", 0.6667, 0.1667, 0.2293], ["C", 0.8333, 0.5, 0.2293], ["C", 0.0, 0.8333, 0.2293], ["C", 0.0, 0.3333, 0.2293], ["H", 0.1667, 0.6667, 0.2523], ["H", 0.3333, 0.0, 0.2523], ["H", 0.1667, 0.1667, 0.2523], ["H", 0.3333, 0.5, 0.2523], ["H", 0.5, 0.8333, 0.2523], ["H", 0.5, 0.3333, 0.2523], ["H", 0.6667, 0.6667, 0.2523], ["H", 0.8333, 0.0, 0.2523], ["H", 0.6667, 0.1667, 0.2523], ["H", 0.8333, 0.5, 0.2523], ["H", 0.0, 0.8333, 0.2523], ["H", 0.0, 0.3333, 0.2523], ["O", 0.5459, 0.2394, 0.9085], ["B", 0.2063, 0.4912, 0.6944], ["O", 0.0958, 0.7392, 0.882], ["O", 0.1646, 0.4267, 0.7204], ["O", 0.6458, 0.5144, 0.7865], ["N", 0.9525, 0.9599, 0.9643], ["Ga", 0.6198, 0.1578, 0.8458], ["B", 0.9194, 0.8238, 0.9502], ["Ga", 0.7017, 0.6219, 0.7072], ["O", 0.925, 0.0787, 0.7185], ["B", 0.6086, 0.1526, 0.7895], ["B", 0.318, 0.1891, 0.7533], ["Ga", 0.2948, 0.9591, 0.7949], ["O", 0.6622, 0.0082, 0.7233], ["O", 0.4314, 0.7318, 0.7288], ["Ga", 0.9187, 0.7197, 0.8891], ["B", 0.2355, 0.2208, 0.9487], ["Ga", 0.3709, 0.0973, 0.8912], ["O", 0.3266, 0.3494, 0.8352], ["Ga", 0.319, 0.4821, 0.6373], ["B", 0.5312, 0.6907, 0.7252], ["B", 0.8331, 0.4396, 0.6383], ["B", 0.9092, 0.5942, 0.6839], ["O", 0.359, 0.2916, 0.775], ["N", 0.0393, 0.7226, 0.6728], ["Ga", 0.4952, 0.0011, 0.737], ["B", 0.3428, 0.4903, 0.9619], ["O", 0.2958, 0.639, 0.6237], ["O", 0.5631, 0.3056, 0.8413], ["O", 0.1935, 0.8307, 0.8253], ["O", 0.6922, 0.8667, 0.9653], ["O", 0.8732, 0.0818, 0.8472], ["O", 0.6668, 0.3451, 0.9653], ["N", 0.2888, 0.7011, 0.887], ["Ga", 0.757, 0.3447, 0.8965], ["O", 0.1802, 0.5918, 0.683], ["O", 0.6929, 0.1556, 0.8105], ["B", 0.1765, 0.9445, 0.7342], ["O", 0.468, 0.2988, 0.6809], ["Ga", 0.5331, 0.7045, 0.8214], ["O", 0.2929, 0.9794, 0.9225], ["O", 0.678, 0.8834, 0.8233], ["O", 0.9395, 0.8362, 0.9207], ["O", 0.472, 0.1364, 0.7957], ["B", 0.3387, 0.6287, 0.8698], ["B", 0.7335, 0.0037, 0.6371], ["O", 0.6441, 0.1567, 0.761], ["Ga", 0.2165, 0.779, 0.692], ["B", 0.7722, 0.6334, 0.7953], ["O", 0.9501, 0.0031, 0.7634], ["Ga", 0.8113, 0.16, 0.741], ["O", 0.2897, 0.4491, 0.6782], ["B", 0.088, 0.4392, 0.7443], ["O", 0.2201, 0.0703, 0.8133], ["O", 0.0, 0.4952, 0.9665], ["Ga", 0.4885, 0.4897, 0.7674], ["O", 0.1605, 0.3293, 0.6219], ["O", 0.0374, 0.0126, 0.6214], ["O", 0.1775, 0.8716, 0.966], ["O", 0.6316, 0.5777, 0.6707], ["N", 0.3443, 0.224, 0.7241], ["Ga", 0.519, 0.1944, 0.9474], ["Ga", 0.382, 0.3878, 0.7036], ["O", 0.4745, 0.9937, 0.6217], ["O", 0.9442, 0.8698, 0.8655], ["O", 0.1808, 0.1762, 0.9229], ["N", 0.4875, 0.493, 0.6245], ["O", 0.8268, 0.63, 0.8212], ["B", 0.002, 0.51, 0.9377], ["O", 0.831, 0.6788, 0.6224], ["N", 0.9144, 0.1176, 0.8977], ["O", 0.2045, 0.0738, 0.8737], ["B", 0.4328, 0.197, 0.7038], ["Ga", 0.1061, 0.9496, 0.8422], ["O", 0.4878, 0.111, 0.7075], ["Ga", 0.7601, 0.954, 0.695], ["O", 0.3212, 0.6075, 0.9656], ["B", 0.1696, 0.0757, 0.6356], ["O", 0.1055, 0.6391, 0.9265], ["B", 0.2601, 0.9917, 0.9497], ["N", 0.2229, 0.3399, 0.9633], ["B", 0.8214, 0.9713, 0.8288], ["B", 0.8472, 0.1363, 0.8728], ["O", 0.4484, 0.6257, 0.7857], ["B", 0.1611, 0.6857, 0.9002], ["Ga", 0.3928, 0.2433, 0.8168], ["O", 0.2116, 0.8388, 0.6218], ["O", 0.1732, 0.0561, 0.664], ["Ga", 0.7232, 0.7335, 0.6442], ["N", 0.9704, 0.4943, 0.6238], ["O", 0.3023, 0.1493, 0.6213], ["O", 0.4998, 0.0285, 0.9644], ["O", 0.3507, 0.8775, 0.6644], ["N", 0.7598, 0.2061, 0.8725], ["N", 0.6819, 0.86, 0.6244], ["N", 0.5091, 0.5421, 0.7284], ["B", 0.3524, 0.9108, 0.6368], ["O", 0.95, 0.3359, 0.7495], ["O", 0.3866, 0.7022, 0.8424], ["Ga", 0.2996, 0.8214, 0.8559], ["O", 0.343, 0.5041, 0.8735], ["Ga", 0.3407, 0.692, 0.7646], ["O", 0.5499, 0.5668, 0.8445], ["O", 0.6728, 0.7786, 0.7172], ["O", 0.2463, 0.0361, 0.759], ["O", 0.248, 0.8722, 0.7258], ["Ga", 0.5694, 0.4048, 0.6474], ["Ga", 0.9118, 0.2235, 0.9288], ["N", 0.0546, 0.9397, 0.7219], ["N", 0.6906, 0.3605, 0.6257], ["Ga", 0.1186, 0.6498, 0.6419], ["O", 0.8607, 0.6925, 0.964], ["O", 0.8366, 0.7569, 0.7778], ["O", 0.3911, 0.8812, 0.772], ["O", 0.7152, 0.0237, 0.665], ["O", 0.8346, 0.4704, 0.6679], ["N", 0.8536, 0.1326, 0.9638], ["O", 0.8568, 0.6017, 0.7105], ["O", 0.1551, 0.5534, 0.7622], ["O", 0.8414, 0.8521, 0.675], ["O", 0.4323, 0.0197, 0.8609], ["Ga", 0.6883, 0.5013, 0.8455], ["B", 0.8301, 0.9869, 0.9621], ["Ga", 0.0275, 0.8974, 0.6811], ["Ga", 0.0403, 0.0432, 0.8973], ["N", 0.3157, 0.1472, 0.9621], ["B", 0.903, 0.9011, 0.7847], ["B", 0.4014, 0.4642, 0.8515], ["O", 0.8057, 0.1311, 0.6213], ["O", 0.7738, 0.5273, 0.8813], ["B", 0.9786, 0.0059, 0.7344], ["N", 0.9085, 0.3906, 0.9204], ["O", 0.4822, 0.5123, 0.9653], ["O", 0.922, 0.9518, 0.8123]]}, "definitions": "The barrier for holes is the channel's valence edge less the insulator's, and that for electrons is the insulator's conduction edge less the channel's. By our own rule, the glass's valence edge passes over one filled level for every 20 anions, which in oxides usually puts it 0.2 to 0.7 eV under the highest, and with nitrogen can put it further. Its conduction edge passes over up to as many empty levels that are spread over fewer than ten atoms.", "run_times": ["r²SCAN and HSE06 on the channel's crystal (8 atoms): 8 s on 16 vCPUs (Intel Xeon).", "melt, quench and vibrations of the glass with PET-MAD, 6 runs (132 atoms): 2,709 to 4,520 s each on 4 vCPUs (AMD EPYC).", "r²SCAN relaxation of the glass in the DFT code, 6 runs (132 atoms): 322 to 1,411 s each on 16 vCPUs (Intel Xeon).", "levels of the glass in the DFT code, once with HSE06 and twice with dielectric-dependent PBE0, 6 runs (132 atoms): 458 to 920 s each on 16 vCPUs (Intel Xeon).", "melt and quench of the insulator on the channel with PET-MAD, 10 runs (302 atoms): 1,261 to 3,010 s each on 16 vCPUs (AMD EPYC, Intel Xeon).", "r²SCAN relaxation of the stack in the DFT code, 10 runs (398 atoms): 265 to 809 s each on 16 vCPUs (Intel Xeon)."]}